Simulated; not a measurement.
{"material": "amorphous SiO₂/largely crystalline HfO₂ with an oxide layer of 75% Pr and 25% Gd", "family": "dipole layers between amorphous silica and largely crystalline hafnia", "design": {"dopant": "Pr", "codopant": "Gd", "share": 25}, "added_cations_1e14_per_cm2": {"Gd": 1.81, "Pr": 5.44}, "method": "Learned potentials made this structure. NEP89 quenched the two films, and PET-MAD relaxed them, and then, with every mass set to 25 u, melted the middle of the stack at 5000 K, held it at 3200 K for 4.5 ps, cooled it to 1400 K in 9 ps and then to 100 K, and relaxed it. r²SCAN in VASP at 420 eV (PAW, Γ point, dipole correction) then relaxed it for up to 12 steps, towards 0.12 eV/Å. Atoms tagged 0 stayed where the potentials put them, and those tagged 2 moved as one body. A threshold shift is the vacuum step of a blank, which is the same stack with a layer of HfO₂, less this stack's. The learned potential is poor for open 4f shells, so it melted Y in place of Gd, and only the DFT relaxation tells the two apart. There Gd is trivalent, with its 4f electrons held in the core, so their levels are left out of the gap. The learned potential is poor for open 4f shells, so it melted La in place of Pr, and only the DFT relaxation tells the two apart. There Pr is trivalent, with its 4f electrons held in the core, so their levels are left out of the gap. Our DFT code has no PAW file of Eu, Gd or Yb with 4f in the core, so VASP calculated these cells. The undoped ones are our DFT code's.", "check_against_measurements": "This method missed its check: for six elements, differences between mean shifts were 0.32 V off, where 0.25 was allowed and predicting no change gives 0.44. That supports a large change's direction, and not its size. The other quantities are unchecked. Measured with Gd alone, in other stacks: about −0.35 V from a cap of unknown dose, though +0.11 V without the gate's silicon overlayer (Caraveo-Frescas et al., Applied Physics Letters, 2012). No measured shift was compared for Pr.", "limits": "There is no silicon channel, gate metal or fixed charge, and the layer was put at the interface by hand. The potentials have no explicit long-range electrostatics. PET-MAD's energies favour large dipoles more than r²SCAN's do, so it probably exaggerates differences between layers. The slab's free faces can set its gap. The melt's height is fixed by an assumed volume for each oxide, which the added thickness mostly repeats.", "note": "This is one small glass. Its step scatters from glass to glass by 0.6 to 1.2 V, depending on the layer, so only the mean of many is a prediction. A state's shares are of its weight inside VASP's PAW spheres, and another division would give other shares.", "caution": "Some of these results are doubtful; see the notes after them.", "zero_of_the_shifts": "The blank only adds HfO₂ to HfO₂, which should shift nothing, yet its vacuum step lies 0.26 ± 0.05 V from that of the stack with no layer, for an unknown cause. So the zero of these shifts is unsure by about that much, and those from the blank were mostly more negative than the measured ones.", "threshold_shift_of_all_cells_V": {"mean": -0.551, "standard_error": 0.065, "cells": 128, "mean_from_the_stack_with_no_layer": -0.287}, "r2SCAN": {"vacuum_step_hafnia_less_silica_eV": -1.02, "slab_gap_eV": 3.796, "highest_filled_state_shares": {"O": 0.94, "Si": 0.0, "Hf": 0.06, "Pr": 0.0, "Gd": 0.0}, "lowest_empty_state_shares": {"O": 0.17, "Si": 0.0, "Hf": 0.24, "Pr": 0.56, "Gd": 0.03}, "threshold_shift_V": -0.81, "largest_force_left_eV_per_angstrom": 0.165, "dopants": {"Gd": {"effective_coordination_number": 4.98, "oxygen_bond_angstrom": 2.281, "share_of_its_oxygens_on_Si": 0.4, "share_of_its_oxygens_on_Hf": 0.7}, "Pr": {"effective_coordination_number": 5.54, "oxygen_bond_angstrom": 2.407, "share_of_its_oxygens_on_Si": 0.35, "share_of_its_oxygens_on_Hf": 0.77}}, "Si_O_Si_bridges": 42, "oxygens_on_one_Si": 12, "O_O_bonds": 0}, "structure_from_the_learned_potentials": {"cell_angstrom": [10.5, 10.5, 29.0], "elements": "O O Si O O Si O O O O Si Si O Si O O Si Si Si O Si O O O Si Si O O O O Si Si O O O O Si O O O O O Si O Si Si O Si O O O O Si O O O O O O O O Si O Si Si Si O O Si O O O O O Hf O O O O O O Hf Hf Hf Hf O Hf Hf O O O O O O O Hf O Hf O O O O O O Hf O Hf Hf O O Hf O Hf O O O O O Hf Hf Hf O O Hf O O O Hf O O O Hf Hf O O Hf O O O O Hf Hf O O Pr O Pr O O Gd O O Pr O O O O Pr Pr O Gd O O Pr", "tags": "10011100110111100111001010010100011010000001010000110001011001111111010121122121211112211111222221211221122211222122111111112222111221221211222211111111111111111111", "positions_angstrom": [[1.569, 0.549, 12.147], [4.109, 6.675, 7.304], [1.584, 4.051, 7.827], [9.231, 9.29, 12.04], [1.274, 7.561, 15.598], [1.916, 3.89, 10.894], [2.352, 7.379, 5.55], [8.678, 5.124, 7.444], [4.588, 1.121, 10.106], [8.74, 3.492, 9.5], [1.629, 8.667, 6.271], [8.056, 6.19, 12.23], [3.695, 6.319, 13.303], [2.029, 8.341, 9.539], [6.124, 0.106, 14.458], [1.655, 8.47, 7.897], [7.398, 9.168, 8.36], [0.431, 8.47, 14.492], [8.596, 10.382, 11.021], [3.291, 3.093, 11.143], [3.836, 0.393, 6.129], [2.869, 3.189, 7.359], [5.023, 2.184, 15.214], [0.127, 3.354, 7.663], [3.242, 6.203, 11.752], [7.943, 5.652, 6.08], [7.91, 9.407, 5.26], [0.577, 8.525, 10.3], [6.96, 10.434, 7.44], [0.865, 8.173, 12.963], [5.672, 6.67, 7.723], [6.789, 10.482, 5.819], [5.194, 10.15, 5.579], [3.153, 9.495, 9.672], [4.401, 1.34, 17.896], [5.534, 3.272, 6.485], [10.327, 8.141, 11.69], [0.074, 8.82, 5.783], [6.182, 8.06, 8.419], [6.534, 6.389, 6.392], [7.602, 4.289, 5.208], [2.514, 9.981, 5.877], [3.943, 3.288, 6.129], [1.917, 1.215, 9.54], [9.007, 8.393, 5.986], [5.852, 1.63, 13.9], [3.984, 0.674, 7.734], [2.973, 6.073, 6.298], [8.116, 2.613, 7.11], [3.692, 1.853, 5.375], [1.937, 5.171, 11.854], [1.787, 4.393, 9.39], [9.042, 3.619, 7.958], [3.614, 4.779, 5.475], [7.008, 1.477, 5.175], [4.542, 5.578, 10.969], [8.846, 6.849, 5.433], [2.715, 7.221, 10.535], [7.236, 5.574, 10.949], [8.65, 8.45, 7.584], [5.913, 5.393, 8.692], [3.381, 0.516, 9.218], [7.615, 0.88, 11.753], [0.937, 1.23, 10.855], [4.694, 2.336, 11.129], [5.87, 5.028, 10.28], [9.483, 6.76, 11.637], [5.879, 3.392, 10.685], [7.038, 2.917, 5.944], [7.875, 9.602, 9.813], [1.665, 5.462, 7.049], [6.999, 2.718, 13.661], [0.404, 6.287, 23.819], [0.656, 5.297, 17.504], [0.033, 4.728, 19.375], [8.045, 8.028, 21.81], [5.324, 1.033, 22.005], [8.097, 2.499, 16.534], [8.089, 2.777, 23.765], [3.305, 10.399, 15.759], [0.399, 2.787, 23.824], [9.608, 1.096, 16.042], [1.034, 7.709, 19.963], [10.011, 6.735, 16.642], [8.125, 3.906, 14.933], [0.397, 9.79, 23.825], [6.797, 4.528, 23.392], [4.804, 7.906, 18.973], [3.08, 3.843, 16.811], [1.679, 5.878, 19.851], [1.182, 1.819, 16.16], [6.759, 7.357, 19.123], [8.045, 4.526, 21.807], [8.089, 9.774, 23.771], [5.324, 4.533, 22.002], [1.547, 8.039, 23.396], [0.074, 1.035, 22.008], [0.324, 1.112, 19.732], [2.794, 8.044, 21.81], [7.063, 0.993, 19.011], [4.653, 9.72, 20.083], [8.044, 1.025, 21.812], [5.324, 8.036, 22.004], [10.077, 9.778, 20.173], [2.496, 2.086, 17.632], [0.072, 8.038, 22.009], [4.209, 2.784, 22.291], [6.795, 8.029, 23.395], [2.658, 3.187, 14.072], [4.844, 1.667, 12.62], [1.545, 1.038, 23.4], [8.094, 6.272, 23.765], [9.46, 2.782, 22.294], [4.235, 2.662, 20.201], [5.648, 2.781, 23.819], [2.84, 9.789, 23.77], [6.648, 4.986, 15.823], [9.555, 2.828, 20.074], [6.836, 5.73, 17.845], [5.118, 0.32, 16.306], [7.997, 2.782, 18.544], [5.612, 9.187, 17.279], [4.875, 6.267, 17.579], [5.251, 1.054, 19.745], [2.795, 4.536, 21.806], [2.845, 6.288, 23.76], [2.842, 2.791, 23.768], [9.462, 6.282, 22.293], [8.088, 7.203, 16.962], [4.377, 6.46, 20.231], [1.458, 2.969, 19.092], [9.458, 9.785, 22.297], [6.794, 1.028, 23.397], [9.732, 2.528, 14.544], [5.651, 6.282, 23.816], [4.212, 6.285, 22.288], [6.32, 3.874, 18.601], [0.074, 4.533, 22.008], [9.818, 6.491, 20.128], [9.666, 1.168, 18.099], [1.55, 4.536, 23.394], [4.208, 9.785, 22.295], [5.647, 9.781, 23.823], [2.795, 1.042, 21.813], [3.653, 4.678, 19.189], [9.897, 0.793, 10.506], [8.229, 9.133, 18.61], [7.18, 7.214, 13.066], [8.416, 4.846, 13.082], [1.902, 9.176, 17.078], [8.738, 4.715, 18.302], [1.757, 0.368, 18.539], [7.248, 8.396, 14.938], [0.085, 8.182, 18.079], [0.695, 2.85, 11.242], [0.566, 10.035, 15.009], [8.374, 10.074, 16.267], [4.427, 4.652, 14.987], [8.53, 2.964, 11.557], [2.712, 8.144, 18.724], [2.27, 1.093, 14.083], [9.477, 7.878, 14.828], [9.535, 5.208, 15.428], [1.06, 4.126, 15.268]]}, "structure_after_r2SCAN": {"cell_angstrom": [10.5, 10.5, 29.0], "elements": "O O Si O O Si O O O O Si Si O Si O O Si Si Si O Si O O O Si Si O O O O Si Si O O O O Si O O O O O Si O Si Si O Si O O O O Si O O O O O O O O Si O Si Si Si O O Si O O O O O Hf O O O O O O Hf Hf Hf Hf O Hf Hf O O O O O O O Hf O Hf O O O O O O Hf O Hf Hf O O Hf O Hf O O O O O Hf Hf Hf O O Hf O O O Hf O O O Hf Hf O O Hf O O O O Hf Hf O O Pr O Pr O O Gd O O Pr O O O O Pr Pr O Gd O O Pr", "tags": "10011100110111100111001010010100011010000001010000110001011001111111010121122121211112211111222221211221122211222122111111112222111221221211222211111111111111111111", "positions_angstrom": [[1.645, 0.704, 12.068], [4.109, 6.675, 7.304], [1.584, 4.051, 7.827], [9.252, 9.558, 12.017], [1.352, 8.03, 15.471], [1.946, 4.022, 10.89], [2.352, 7.379, 5.55], [8.678, 5.124, 7.444], [4.607, 1.256, 10.08], [8.726, 3.548, 9.499], [1.629, 8.667, 6.271], [8.087, 6.485, 12.098], [3.669, 6.612, 13.241], [2.027, 8.475, 9.514], [6.343, 0.548, 14.405], [1.655, 8.47, 7.897], [7.398, 9.168, 8.36], [0.539, 8.906, 14.326], [8.579, 10.586, 10.95], [3.305, 3.202, 11.137], [3.836, 0.393, 6.129], [2.869, 3.189, 7.359], [5.125, 2.603, 15.09], [0.127, 3.354, 7.663], [3.227, 6.378, 11.71], [7.943, 5.652, 6.08], [7.91, 9.407, 5.26], [0.591, 8.806, 10.226], [6.96, 10.434, 7.44], [0.922, 8.419, 12.83], [5.672, 6.67, 7.723], [6.789, 10.482, 5.819], [5.194, 10.15, 5.579], [3.168, 9.604, 9.67], [4.408, 1.773, 17.704], [5.534, 3.272, 6.485], [10.339, 8.411, 11.604], [0.074, 8.82, 5.783], [6.182, 8.06, 8.419], [6.534, 6.389, 6.392], [7.602, 4.289, 5.208], [2.514, 9.981, 5.877], [3.943, 3.288, 6.129], [1.931, 1.342, 9.476], [9.007, 8.393, 5.986], [5.982, 2.025, 13.805], [3.984, 0.674, 7.734], [2.973, 6.073, 6.298], [8.116, 2.613, 7.11], [3.692, 1.853, 5.375], [1.942, 5.323, 11.818], [1.806, 4.453, 9.369], [9.042, 3.619, 7.958], [3.614, 4.779, 5.475], [7.008, 1.477, 5.175], [4.526, 5.721, 10.955], [8.846, 6.849, 5.433], [2.662, 7.335, 10.487], [7.196, 5.844, 10.886], [8.65, 8.45, 7.584], [5.913, 5.393, 8.692], [3.394, 0.621, 9.218], [7.623, 1.115, 11.681], [0.962, 1.361, 10.797], [4.73, 2.483, 11.088], [5.872, 5.161, 10.292], [9.479, 7.059, 11.445], [5.901, 3.55, 10.697], [7.038, 2.917, 5.944], [7.875, 9.701, 9.795], [1.665, 5.462, 7.049], [7.064, 3.157, 13.5], [0.347, 6.947, 23.537], [0.718, 5.791, 17.327], [0.012, 5.319, 19.194], [7.987, 8.689, 21.529], [5.267, 1.693, 21.724], [8.177, 2.979, 16.273], [8.032, 3.437, 23.483], [3.519, 10.726, 15.51], [0.342, 3.448, 23.542], [9.727, 1.583, 15.842], [1.037, 8.334, 19.717], [10.078, 7.219, 16.452], [8.203, 4.412, 14.769], [0.34, 10.45, 23.544], [6.74, 5.188, 23.11], [4.862, 8.493, 18.755], [3.112, 4.346, 16.699], [1.64, 6.514, 19.632], [1.335, 2.228, 16.042], [6.778, 7.85, 18.932], [7.987, 5.186, 21.525], [8.032, 10.434, 23.489], [5.266, 5.193, 21.72], [1.489, 8.699, 23.115], [0.017, 1.695, 21.726], [0.318, 1.729, 19.532], [2.737, 8.704, 21.528], [7.095, 1.523, 18.672], [4.726, 10.365, 19.817], [7.987, 1.685, 21.53], [5.266, 8.696, 21.722], [9.986, 10.424, 19.922], [2.564, 2.623, 17.587], [0.015, 8.698, 21.728], [4.151, 3.444, 22.01], [6.738, 8.689, 23.113], [2.808, 3.657, 13.963], [4.887, 1.861, 12.598], [1.487, 1.698, 23.118], [8.036, 6.933, 23.484], [9.403, 3.442, 22.012], [4.185, 3.272, 19.884], [5.59, 3.441, 23.537], [2.783, 10.45, 23.488], [6.745, 5.474, 15.645], [9.523, 3.431, 19.848], [6.865, 6.245, 17.665], [5.237, 0.77, 16.185], [8.062, 3.304, 18.262], [5.816, 9.641, 17.097], [4.912, 6.791, 17.38], [5.332, 1.699, 19.523], [2.738, 5.196, 21.524], [2.788, 6.948, 23.479], [2.785, 3.451, 23.486], [9.405, 6.942, 22.011], [8.138, 7.686, 16.763], [4.36, 7.088, 19.993], [1.447, 3.577, 18.939], [9.401, 10.445, 22.015], [6.736, 1.688, 23.115], [9.848, 2.996, 14.337], [5.594, 6.942, 23.534], [4.155, 6.945, 22.006], [6.379, 4.361, 18.374], [0.017, 5.193, 21.726], [9.787, 7.11, 19.869], [9.757, 1.829, 17.853], [1.492, 5.196, 23.113], [4.15, 10.445, 22.013], [5.59, 10.441, 23.541], [2.738, 1.702, 21.531], [3.556, 5.331, 18.952], [9.91, 0.971, 10.449], [8.255, 9.613, 18.356], [7.249, 7.493, 12.991], [8.553, 5.143, 12.889], [1.943, 9.781, 16.862], [8.782, 5.257, 18.052], [1.787, 0.935, 18.458], [7.376, 8.864, 14.774], [0.111, 8.728, 17.87], [0.727, 2.981, 11.242], [0.697, 10.489, 14.769], [8.57, 10.54, 16.104], [4.485, 5.084, 14.925], [8.715, 3.136, 11.608], [2.767, 8.726, 18.514], [2.545, 1.526, 13.876], [9.57, 8.358, 14.682], [9.625, 5.69, 15.236], [1.114, 4.495, 15.166]]}, "notes_on_the_results": {"known_limit": "Where our DFT code holds a lanthanide's 4f shell in the core, it uses pslibrary's PAW files with an added f projector. That projector was set by agreement with VASP, so a repeat in VASP isn't wholly independent. "}, "run_times": ["melt and quench of 2 cells with the learned potential PET-MAD, 64 runs (164 atoms): 1,934 to 5,823 s each on 4 vCPUs (AMD EPYC, Intel Xeon).", "r²SCAN relaxation in VASP, 128 runs (164 atoms): 898 to 4,539 s each on 16 vCPUs (AMD EPYC, Intel Xeon).", "HSE06 single point in VASP, 4 runs (164 atoms): 1,324 to 2,390 s each on 16 vCPUs (AMD EPYC, Intel Xeon)."]}